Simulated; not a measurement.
{"formula": "AgMn2InS4", "space_group": "I-42m", "property": "band gap and magnetic moments under pressure", "method": {"name": "r²SCAN, from cells of slightly less and more volume with the shape and atoms relaxed, at 0 K", "program": "dft", "known_error": "In our tests of r²SCAN on nine mostly stiff crystals without moments, the gap's dE/d ln V was on average 1.0 eV from the measured one and its dE/dP 7 meV per GPa, though a soft crystal's error per GPa can be many times that, and those tests say nothing of a magnet's slopes."}, "notes": ["The remaining notes are on the crystal's structure and ground state.", "r²SCAN can choose the wrong magnetic order, or give one to a crystal that really has none."], "caution": "The crystal's structure or ground state is in some doubt; see the notes after the results.", "values": {"gap_slope_with_pressure_meV_per_GPa": 28.0, "gap_slope_with_log_volume_eV": -1.68, "least_direct_gap_slope_with_log_volume_eV": -1.68, "log_moment_slope_with_log_volume": 0.22, "hydrostatic_bulk_modulus_GPa": 60.0}, "structure": {"cell": {"a": 5.713, "c": 11.222}, "sites": [["Ag", "2a", 0, 0, 0], ["Mn", "4d", 0, 0.5, 0.25], ["In", "2b", 0, 0, 0.5], ["S", "8i", 0.2442, 0.2442, 0.367]], "relaxed_in": "r²SCAN", "starting_structure": "a calculated one from the Alexandria database"}, "ground_state": {"method": "r²SCAN", "program": "dft", "energy_above_hull_meV_per_atom": 3, "band_gap_eV": 1.87, "magnetic_order": "antiferromagnetic"}, "notes_on_the_results": {"notes": ["With 2% less and more volume (steps of 0.02 in ln V), and the shape and atoms relaxed, in the same magnetic order, the pressure changes by +1.25 and −1.15 GPa, which is a bulk modulus of 60.0 GPa. Each 1% of volume changes a by 0.34% and c by 0.33%.", "The r²SCAN gap changes by +33 meV when squeezed and by −34 meV when stretched, so dE/d ln V is −1.68 eV and dE/dP is 28.0 meV per GPa.", "The gap stays direct, so the least direct gap has nearly the same slope.", "The integral of the spin density's size, which is 1.17 μB per atom, changes by −0.45% when squeezed and by +0.42% when stretched, so d ln m/d ln V is 0.22.", "The remaining notes are on the crystal's structure and ground state.", "Without a U, the gap in r²SCAN of a compound with moments on an open d shell can be several times too narrow."]}, "run_times": {"this_property": ["r²SCAN relaxation in a fixed cell, 5 runs (8 atoms, 200 k-points, spin-polarised): from 9 s (2 steps) to 23 s (3 steps) on 16 vCPUs (Intel Xeon), summing to 77 s.", "r²SCAN single point with band energies, 3 runs (8 atoms, 200 k-points, bands at 44 k-points, spin-polarised): 13 to 18 s each on 16 vCPUs (Intel Xeon), summing to 45 s.", "Together these used 33 vCPU-minutes."]}}